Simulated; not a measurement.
{"formula": "V5RhIr4", "space_group": "P4/mmm", "property": "Bader charges", "method": {"name": "r²SCAN, with Bader's analysis of the density", "program": "our DFT code", "known_error": "In our tests on over 100 crystals, our DFT code's and VASP's mean charges of an element differed by 0.01 e in the median, and by about 0.3 e at most, in perchlorates, where our DFT code's match a calculation with all the electrons."}, "notes": ["A Bader charge is not an oxidation state: in a salt it's usually smaller, and in an alloy it also counts how the atoms share the space.", "Our own script averages the atoms' charges, and gives any maximum of the density on a bond between two like atoms of a non-metal or metalloid to those atoms.", "The values leave out spin–orbit coupling.", "The remaining notes are on the crystal's structure and ground state.", "r²SCAN can give a metal moments that are too large, or that the real one lacks, and can choose the wrong order."], "caution": "Some of these results are doubtful; see the notes after them.", "values": {"mean_charges_e": null}, "structure": {"cell": {"a": 2.75, "c": 18.088}, "sites": [["V", "1a", 0, 0, 0], ["V", "2g", 0, 0, 0.2004], ["V", "2g", 0, 0, 0.4], ["Rh", "1d", 0.5, 0.5, 0.5], ["Ir", "2h", 0.5, 0.5, 0.0995], ["Ir", "2h", 0.5, 0.5, 0.3017]], "relaxed_in": "r²SCAN", "starting_structure": "a calculated one from the Alexandria database"}, "ground_state": {"method": "r²SCAN", "program": "our DFT code", "energy_above_hull_meV_per_atom": 49, "magnetic_order": "ferromagnetic", "kind_of_order_is_decided_in_this_method": false}, "notes_on_the_results": {"notes": ["A run for this analysis departs from the ground state's: a moment differs by 0.50 μB. So one of the two isn't converged, or they are in different states. For that reason its figures, which follow, don't count as the crystal's values.", "Bader charges, in e, as each element's mean: V +1.17, Rh −1.05 and Ir −1.20.", "The atoms' regions have mean volumes, in Å³, of: V 9.3, Rh 17.3 and Ir 18.3.", "The remaining notes are on the crystal's structure and ground state.", "The magnetic order is undecided, since the lowest states are too close to rank with confidence."]}, "run_times": {"this_property": ["Our DFT code, r²SCAN single point with Bader charges (10 atoms, 676 k-points, spin-polarised): 53 s on 16 vCPUs (AMD EPYC)."]}}